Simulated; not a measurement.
{"formula": "La2CuSnS5", "space_group": "Cmc2_1", "property": "plasma frequency and Fermi velocity", "method": {"name": "r²SCAN", "program": "The DFT code and BoltzTraP2 26.3.1", "known_error": "In our tests on 28 metals, its plasma frequencies missed the measured ones by 13% in the median and were mostly too high, most of all in the magnets Fe and FeSn, at 1.7 and 2.6 times the measured."}, "notes": ["BoltzTraP2 interpolated the bands from 133 irreducible k-points. The sums over the Fermi surface are at 300 K, without spin–orbit coupling. The plasma frequency is Drude's, unscreened. All electrons are taken to have one mean free path λ, which isn't calculated. Correlations that make electrons heavier are left out.", "The remaining notes are on the crystal's structure and ground state.", "r²SCAN puts Cu's and Ag's filled d levels too high, so such a compound's gap is typically 0.6 to 1.1 eV too narrow, and can close."], "structure": {"cell": {"a": 3.988, "b": 16.749, "c": 11.839}, "sites": [["La", "4a", 0, 0.1137, 0], ["La", "4a", 0, 0.1214, 0.3832], ["Cu", "4a", 0, 0.4976, 0.7066], ["Sn", "4a", 0, 0.1907, 0.6847], ["S", "4a", 0, 0.0393, 0.6332], ["S", "4a", 0, 0.2911, 0.0279], ["S", "4a", 0, 0.3002, 0.3466], ["S", "4a", 0, 0.3551, 0.6878], ["S", "4a", 0, 0.4972, 0.4008]], "relaxed_in": "r²SCAN", "starting_structure": "a calculated one from the Alexandria database"}, "values": {"plasma_frequency_eV": 2.14, "rms_fermi_velocity_1e5_m_per_s": 3.64, "resistivity_times_mean_free_path_1e-16_ohm_m2": 41.8, "lowest_plasma_frequency_eV": 1.65, "highest_plasma_frequency_eV": 2.47, "resistivity_times_mean_free_path_along_best_axis_1e-16_ohm_m2": 32.5, "resistivity_times_mean_free_path_along_worst_axis_1e-16_ohm_m2": 66.2}, "ground_state": {"method": "r²SCAN", "program": "dft", "energy_above_hull_meV_per_atom": 80, "magnetic_order": "none"}, "notes_on_the_results": {"notes": ["The plasma frequency is 2.47 eV along b, 2.21 along c and 1.65 along a, with a root mean square of 2.14. On their own k-mesh, these sums have 0.29 states per eV and atom at the Fermi level.", "The resistivity times λ is 32.5 × 10⁻¹⁶ Ω m² along b, 38.7 along c and 66.2 along a, with a harmonic mean of 41.8."]}, "run_times": {"this_property": ["r²SCAN single point with band energies, 3 runs (18 atoms, 120 k-points): from 28 s (bands at 48 k-points) to 81 s (bands at 320 k-points) on 16 vCPUs (AMD EPYC), summing to 2.8 min.", "BoltzTraP2, band interpolation and Boltzmann transport, 2 runs (18 atoms, 4 bands): 3 s (133 irreducible k-points) and 6 s (48 irreducible k-points) on 4 vCPUs (AMD EPYC).", "Together these used 45 vCPU-minutes."]}}